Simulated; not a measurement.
{"formula": "ZnO", "space_group": "I4/m", "property": "effective masses", "method": {"name": "r²SCAN without spin–orbit coupling or phonons, as the bare bands' conductivity masses, averaged over each edge's carriers at 300 K", "program": "The DFT code and BoltzTraP2 26.3.1"}, "notes": ["A carrier's mass is the harmonic mean over directions.", "The distance to the next band is the least at one k-point, among the states within 0.1 eV of the edge.", "The remaining notes are on the crystal's structure and ground state.", "The gap of an oxide of Zn, Cd, In or tetravalent Sn in r²SCAN is often half the real one."], "caution": "Some of these results are doubtful; see the notes after them.", "values": {"electron_mass_mₑ": 0.28, "electron_masses_by_direction_mₑ": {"in the ab plane": 0.27, "along c": 0.28}, "electron_density_of_states_mass_mₑ": 0.27, "effective_density_of_conduction_states_at_300_K_per_cm3": 3.5e+18, "conduction_bottom_at": "Γ", "distance_to_the_next_conduction_band_eV": 4.63, "hole_mass_mₑ": 1.7, "hole_masses_by_direction_mₑ": {"in the ab plane": 5.3, "along c": 0.71}, "hole_density_of_states_mass_mₑ": 2.7, "effective_density_of_valence_states_at_300_K_per_cm3": 1.1e+20, "valence_top_at": "Γ", "distance_to_the_next_valence_band_eV": 0.16}, "measured": ["Measured on ZnO (P63mc): electron mass 0.3 m_e.", "Measured on ZnO (P63mc): electron mass 0.28 m_e (single crystal, in the basal plane, bare mass, magnetic field parallel to c, cyclotron resonance).", "Measured on ZnO (wurtzite, P63mc): electron mass 0.28 m_e (along c, 300 K).", "Measured on ZnO (wurtzite, P63mc): electron mass 0.24 m_e.", "Measured on ZnO (hexagonal (C6v), P63mc): electron mass 0.28 m_e (single crystal).", "Measured on ZnO (P63mc): hole mass 0.59 m_e (overall value).", "Measured on ZnO (wurtzite, P63mc): hole mass 0.59 m_e (in the basal plane, A valence band).", "Measured on ZnO (wurtzite, P63mc): hole mass 0.59 m_e (along c, A valence band).", "Measured on ZnO (wurtzite, P63mc): hole mass 0.59 m_e (in the basal plane, B valence band).", "Measured on ZnO (wurtzite, P63mc): hole mass 0.58 m_e.", "Measured on ZnO (P63mc): hole mass 0.59 m_e (in the basal plane, polaron mass)."], "structure": {"cell": {"a": 8.197, "c": 3.338}, "sites": [["Zn", "8h", 0.1158, 0.2912, 0], ["O", "8h", 0.1156, 0.7121, 0]], "relaxed_in": "r²SCAN", "starting_structure": "a calculated one from the Alexandria database"}, "ground_state": {"method": "r²SCAN", "program": "dft", "energy_above_hull_meV_per_atom": 116, "magnetic_order": "none"}, "notes_on_the_results": {"notes": ["The gap of these bands, 1.51 eV, is well under HSE06's with spin–orbit coupling, 2.81, so a light band's mass is probably too light.", "The remaining notes are on the crystal's structure and ground state.", "The crystal lies 116 meV per atom above another structure of this formula, a measured one (COD 2300450) in space group P6_3mc."], "on_the_method": {"known_error": "These bands' gap is far from HSE06's, which our tests don't cover, and a light band's mass can then be off by a factor of two or more."}}, "run_times": {"this_property": ["r²SCAN single point with band energies, 3 runs (8 atoms, 81 k-points): from 9 s (bands at 96 k-points) to 11 s (bands at 204 k-points) on 4 vCPUs (Intel Xeon), summing to 31 s.", "r²SCAN single point with band energies, 2 runs (8 atoms, 81 k-points, bands at 320 k-points): 7 to 9 s each on 16 vCPUs (Intel Xeon).", "BoltzTraP2, band interpolation and Boltzmann transport (8 atoms, 5 bands, 474 irreducible k-points): 8 s on 4 vCPUs (Intel Xeon).", "Together these used 6.9 vCPU-minutes."]}}